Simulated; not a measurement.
{"formula": "AgCd2InS4", "space_group": "I-42m", "property": "lattice thermal conductivity", "of": {"temperature_K": 600}, "method": {"name": "the phonons' Boltzmann equation with three-phonon, four-phonon and isotope scattering, and wave-like tunnelling between branches, on forces from r²SCAN+rVV10", "program": "The DFT code, phono3py 4.13 and FourPhonon 1.3, with our own scripts for the force constants", "known_error": "In our tests near 300 K, some in PBEsol, crystals that were too anharmonic for this method or had imaginary modes came out at 0.3 to 4 times the measured value."}, "notes": ["The crystal is taken as perfectly ordered, and any mixing of its elements on one kind of site, as in a solid solution, would usually lower the conductivity, and greatly if their masses differ widely.", "Wavevectors q are in the reciprocal axes of the conventional cell.", "The remaining notes are on the crystal's structure and ground state.", "r²SCAN+rVV10 puts Cu's and Ag's filled d levels too high, so such a compound's gap is typically 0.6 to 1.1 eV too narrow, and can close."], "caution": "Some of these results are doubtful; see the notes after them.", "structure": {"cell": {"a": 5.864, "c": 11.463}, "sites": [["Ag", "2a", 0, 0, 0], ["Cd", "4d", 0, 0.5, 0.25], ["In", "2b", 0, 0, 0.5], ["S", "8i", 0.2444, 0.2444, 0.377]], "relaxed_in": "r²SCAN+rVV10", "starting_structure": "a calculated one from the Alexandria database"}, "values": {"conductivity_W_per_m_K": null}, "ground_state": {"method": "r²SCAN+rVV10", "program": "dft", "energy_above_hull_meV_per_atom": 5, "magnetic_order": "none"}, "notes_on_the_results": {"notes": ["The conductivity isn't settled, since in displacements as large as thermal motion's at 600 K the cubic forces are 32.9% of the harmonic ones, and we trust force constants of the lattice at rest only up to 30%. Its phonons' widths are on average 6.3% of their frequencies. The fitted force constants give no imaginary phonon.", "The solution itself came to 0.81 W/(m K), as a mean over directions. That and the figures below may be far off, and count as no values. In our tests, crystals that were too anharmonic mostly came out at 0.4 to 0.9 times their measured conductivities, but CuI at 4 times. The force constants were fitted to the forces in 140 randomly displaced supercells, with Born charges found by perturbation theory with r²SCAN.", "By direction, the solution came to 0.77 W/(m K) in the plane of a and b, and 0.88 along c.", "The heat capacity is 1.65 MJ/(m³ K). In displacements as large as classical thermal motion's, the cubic forces are 33% of the harmonic ones. The strongest bonds set that figure, which says little of a loosely held atom. Over all the modes, most of which carry little heat, the phonons' widths are on average 6.3% of their frequencies, and would be 2.5% without four-phonon scattering. Four-phonon collisions make 49% of the scattering of those that carry the heat.", "Half of the heat is carried by phonons below 28 cm⁻¹, and nine tenths below 96, in a spectrum that reaches 337 and whose widest gap runs from 144 to 215. Half is carried by free paths of over 8.5 nm, in modes that hold 1.0% of the heat capacity. Half is carried by phonons that are faster than 1.7 km/s, and half by those that live longer than 5.3 ps. These medians follow whichever modes still carry the heat, so more scattering can raise them.", "By frequency, in steps of 20 cm⁻¹ from zero, the shares of the heat are 32, 30, 14, 10, 5 and 4%, with 5% above 120. By branch, counted from the lowest at each wavevector, the first 6 carry 30, 23, 10, 2, 4 and 4%, and the other 18 together 27%.", "These are the 8 modes with the largest shares of the heat on this mesh of 1,210 wavevectors, each with its number of equivalent wavevectors, its frequency, speed and lifetime, and their joint share: branch 1 at q = (1/11, 0, 0), ×4, 9 cm⁻¹, 1.8 km/s, 71 ps, 4.2%; branch 2 at q = (1/11, 0, 0), ×4, 10 cm⁻¹, 1.9 km/s, 53 ps, 3.8%; branch 3 at q = (0, 0, 1/5), ×2, 22 cm⁻¹, 3.8 km/s, 21 ps, 3.3%; branch 2 at q = (1/11, 0, 1/5), ×8, 18 cm⁻¹, 2.1 km/s, 19 ps, 3.0%; branch 1 at q = (1/11, 0, 1/5), ×8, 10 cm⁻¹, 1.3 km/s, 48 ps, 2.7%; branch 1 at q = (2/11, 1/11, 1/5), ×16, 20 cm⁻¹, 1.8 km/s, 15 ps, 2.5%; branch 2 at q = (1/11, 1/11, 0), ×4, 18 cm⁻¹, 2.2 km/s, 30 ps, 2.4%; branch 3 at q = (1/11, 0, 1/5), ×8, 32 cm⁻¹, 3.7 km/s, 4.4 ps, 2.1%. The modes nearest Γ also stand for the longer waves that the mesh misses, so their shares, and those of the lowest frequencies, depend on the mesh. The four-phonon rates are sampled at random, so the lifetime and share of a mode that is scattered mostly that way can be far off.", "It would be 140% higher without four-phonon scattering, the same with one isotope of each element, and 1% lower by relaxation times, which treat every collision as resisting the flow. The rise without four-phonon scattering is more than those collisions' share suggests, partly since it rests on modes with little other scattering, which are sampled coarsely. Tunnelling between modes gives 20% of it, or 0.16 W/(m K), which is left out of the shares of the heat above. Our own correction for the longest sound waves, which phono3py's mesh samples poorly, gives 10% of the conductivity. In grains of 100 nm, whose walls scatter every phonon, it is 0.69 W/(m K), or 85% as much. Of the heat in those grains, tunnelling aside, half is carried below 33 cm⁻¹ and nine tenths below 103, and the lowest three branches carry 55%. With the bulk crystal's tunnelling, the conductivity within such a grain is 0.66 W/(m K) along a, 0.66 along b and 0.75 along c. Tunnelling isn't calculated again for the mean values without four-phonon scattering, with one isotope of each element and in grains, but is held at 0.16 W/(m K).", "By the fitted force constants, the lowest optical mode at Γ is 38 cm⁻¹, moving the atoms mostly perpendicular to c, with 49% of its kinetic energy on Ag, 37% on Cd and 13% on S; and the lowest mode of the waves that double the cell, at q = (1/2, 1/2, 0), is 33 cm⁻¹, moving the atoms mostly perpendicular to c, with 63% of its kinetic energy on Ag, 18% on In and 15% on S. Under 40 cm⁻¹ the fit can be off by tens of cm⁻¹, and can hide a weak instability.", "At 600 K its phonons are strongly damped. Heat then also shifts their frequencies, which is left out, and can change the value by a third or more.", "A separate calculation of its harmonic spectrum, by frozen waves, found no imaginary mode at its own wavevectors."]}, "run_times": {"this_property": ["Drawing of randomly displaced supercells: 1 s on 4 vCPUs (AMD EPYC).", "r²SCAN+rVV10 single point, 116 runs: from 6 s (32 atoms, 9 k-points) to 22 s (40 atoms, 9 k-points) on 16 vCPUs, summing to 23 min.", "r²SCAN+rVV10 single point, 28 runs (24 atoms): from 12 s (9 k-points) to 20 s (12 k-points) on 4 vCPUs (AMD EPYC), summing to 7.5 min.", "r²SCAN DFPT permittivity and Born charges with their ground state (8 atoms, 147 k-points, 8×8×8 k-mesh for the density and further k-points of its own for the field's response): 34 s on 16 vCPUs (AMD EPYC).", "phono3py and FourPhonon, phonon Boltzmann transport with three-phonon scattering and randomly sampled four-phonon processes, after a fit of force constants to given forces (8 atoms, 1,210 three-phonon q-points): 2.8 min on 16 vCPUs (AMD EPYC).", "Together these used 7.6 vCPU-hours."]}}